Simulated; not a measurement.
{"property": "binding energies and charge levels of a defect pair", "host": "orthorhombic Si₂N₂O", "formula": "Si2N2O", "space_group": "Cmc2_1", "defect": "B on a site of Si next to F on a site of O", "symbol": "B_Si–F_O", "method": "The defects' values and the gaps are calculated by DFT, and not measured. The main ones are the hybrid HSE06's, with PBE0's and r²SCAN's beside them where those were obtained. The program is the DFT code, a plane-wave PAW code, at 420 eV, with one mean-value k-point in each supercell. In every functional the cell is held at r²SCAN's lattice, and the host's sites and the distances between them are r²SCAN's. At each charge r²SCAN relaxed many starts in the small cell (sites, bonds made or broken, spins and random moves), and the best of those in the main cell. HSE06 then relaxed the best few at the charges that might be stable, with further starts where a carrier might settle on one atom. PBE0, whose gap is wider, relaxed HSE06's lowest states again. Charged cells have Kumagai and Oba's correction (Phys. Rev. B 89, 195205), by our own code, with the static permittivity. Band edges are the perfect crystal's in the same functional, a hybrid's from a coarse mesh plus r²SCAN's change to a fine one, and they aren't shifted to the measured gap. As a check of the size, r²SCAN's lowest structures were relaxed again in the large cell. There is no spin–orbit coupling, dispersion term or vibrational energy. Each run's spin is collinear and fixed. Open shells with no net spin were tried only on dangling bonds in a covalent crystal, or where some moments had turned over by themselves. Holes on separate anions were mostly tried only with parallel spins, so their net spin is undecided.", "known_error": "Against 60 measured levels of pairs, most of them in Si and none a deep one in an oxide, this method's HSE06 missed by 0.09 eV on average and by at most 0.42, so close levels or spins may be in the wrong order, and 14 of the 60 came out metastable or at or beyond a band's edge. Against 18 measured binding energies HSE06 missed by 0.21 eV on average and by at most 0.74, nearly always binding too strongly. Other functionals' values weren't checked against measurements. Levels in wide-gap oxides and nitrides are probably less sure, since they move with the share of exact exchange. The large cell moved about 95% of r²SCAN's levels and bindings by 0.09 eV or less, though it tends to move a layered host's further. Searching 61 defects again, with three times the random moves, found a lower state in HSE06 for 5 of them, by 0.2 to 0.5 eV, and at 7 of 183 stable charges.", "definitions": "The two parts are nearest neighbours of their kinds of site, and an interstitial lies beside its partner or on an atom beside it. A binding energy is the separate parts' energy less the pair's, so it's positive where they attract. At a fixed charge the parts share it in the cheapest way that their counted states allow, which may leave a hole (h⁺) or an electron (e⁻) to the crystal. At a given Fermi level each has its own stable charge, and electrons come and go at that level. A neutral defect is the lowest of its neutral state and its charged ones with their carriers given to the crystal, at the band's edge or self-trapped. Each charge has the lowest sites, shape and spin that were found for it, so a level may join states on unlike sites. Levels are thermodynamic. Stable charges, structures and unlabelled values are HSE06's. A level at or just beyond an edge is of a localised state, and may lie inside the real gap, above all where HSE06's is too narrow. Another functional's values are for the same charges, from its own valence band, and may lie outside its own gap. They're left out where no such state was obtained in it, or its lowest isn't counted. A state isn't counted if a carrier has over 30% of its weight spread on the far half of the atoms, so shallow, hydrogen-like levels are missing, and such a donor or acceptor shows as charged across the gap. Nor is one in which the host breaks down at an extreme charge, by joining its anions with more holes than the parts bring or by further atoms leaving their sites, though most that have a milder charge's shape do count, as do most pairs with v_O at +2. Such states weren't searched in full. A state's energy is its cell's less the perfect cell's, with its electrons exchanged at the valence band's top and no reservoir for its atoms. Its nearest atoms are in Å from its middle. An atom's moment is the spin in its share of the cell, which can be a neighbour's dangling bond's. A small v is a vacancy.", "notes_with_values_in_HSE06_unless_they_name_another_method": ["Some of these results are doubtful; see the notes after them."], "band_gap_eV": {"HSE06": 6.61, "PBE0": 7.36, "r2SCAN": 5.61}, "binding_energies": {"at_fixed_charge": [{"reaction": "B_Si(-1) + F_O(+1) → B_Si–F_O(0)", "binding_eV": {"HSE06": 2.8, "PBE0": 2.8, "r2SCAN": 2.79, "r2SCAN_in_the_large_cell": 2.78}}, {"reaction": "B_Si(-1) + F_O(-1) → B_Si–F_O(-2)", "binding_eV": {"HSE06": -1.47, "PBE0": -1.47, "r2SCAN": -1.59, "r2SCAN_in_the_large_cell": -1.61}}], "by_fermi_level_in_HSE06": [{"fermi_level": "the valence band's top", "reaction": "B_Si(+1) + F_O(+1) + 2 e⁻ → B_Si–F_O(0)", "binding_eV": {"HSE06": 1.44}}, {"fermi_level": "mid-gap", "reaction": "B_Si(-1) + F_O(+1) → B_Si–F_O(0)", "binding_eV": {"HSE06": 2.8}}, {"fermi_level": "the conduction band's bottom", "reaction": "B_Si(-1) + F_O(-1) → B_Si–F_O(-2)", "binding_eV": {"HSE06": -1.47}}], "between_neutral_defects_in_HSE06": {"binding_eV": {"HSE06": 6.22}, "with_their_carriers_in_the_crystal": []}, "further_apart_in_r2SCAN": {"charge": 0, "about": "Some pairings beyond nearest neighbours, on the nearest pair's kinds of site, each relaxed once at its spin, with no search. A negative energy means that it's bound more strongly.", "pairings": [{"sites_apart_Å": 3.34, "energy_above_the_nearest_pair_eV": {"r2SCAN": 2.07}}, {"sites_apart_Å": 3.69, "energy_above_the_nearest_pair_eV": {"r2SCAN": 2.06}}, {"sites_apart_Å": 3.69, "energy_above_the_nearest_pair_eV": {"r2SCAN": 2.09}}, {"sites_apart_Å": 3.76, "energy_above_the_nearest_pair_eV": {"r2SCAN": 2.11}}, {"sites_apart_Å": 4.0, "energy_above_the_nearest_pair_eV": {"r2SCAN": 2.06}}]}}, "stable_charges_in_HSE06": [0, -2], "charge_transition_levels": [{"transition": "(0/-2)", "above_valence_band_eV": {"HSE06": 6.02, "PBE0": 6.41, "r2SCAN": 5.36, "r2SCAN_in_the_large_cell": 5.36}, "below_conduction_band_in_HSE06_eV": 0.59}], "levels_of_metastable_charges_between": [{"transition": "(0/-1)", "above_valence_band_eV": {"HSE06": 6.39, "r2SCAN": 5.59}, "below_conduction_band_in_HSE06_eV": 0.22}, {"transition": "(-1/-2)", "above_valence_band_eV": {"HSE06": 5.65, "r2SCAN": 5.13}, "below_conduction_band_in_HSE06_eV": 0.96}], "parts_alone": {"B_Si": {"stable_charges_in_HSE06": [1, 0, -1], "charge_transition_levels": [{"transition": "(+1/0)", "above_valence_band_eV": {"HSE06": 0.27, "PBE0": 0.65, "r2SCAN": -0.18, "r2SCAN_in_the_large_cell": -0.19}, "below_conduction_band_in_HSE06_eV": 6.33}, {"transition": "(0/-1)", "above_valence_band_eV": {"HSE06": 1.09, "PBE0": 1.47, "r2SCAN": 0.6, "r2SCAN_in_the_large_cell": 0.6}, "below_conduction_band_in_HSE06_eV": 5.52}]}, "F_O": {"stable_charges_in_HSE06": [1, -1], "charge_transition_levels": [{"transition": "(+1/-1)", "above_valence_band_eV": {"HSE06": 3.88, "PBE0": 4.27, "r2SCAN": 3.17, "r2SCAN_in_the_large_cell": 3.17}, "below_conduction_band_in_HSE06_eV": 2.72}], "levels_of_metastable_charges_between": [{"transition": "(+1/0)", "above_valence_band_eV": {"HSE06": 4.51, "r2SCAN": 3.77}, "below_conduction_band_in_HSE06_eV": 2.1}, {"transition": "(0/-1)", "above_valence_band_eV": {"HSE06": 3.26, "r2SCAN": 2.57}, "below_conduction_band_in_HSE06_eV": 3.35}]}}, "states": [{"method": "HSE06", "charge": 1, "stable_for_fermi_levels_eV": null, "net_spin_μB": 1, "structure": "One B lies 0.68 Å from a 4-fold site of Si, with 3 N at 1.44 to 1.55 Å. One F lies on a 2-fold site of O, with 1 Si at 1.60 Å. Those two atoms are 2.44 Å apart. Its largest moments, in μB, are 0.69 on N.", "energy_eV": {"HSE06": 240.342}, "of_which_Kumagai_Oba_correction_eV": 0.193}, {"method": "HSE06", "charge": 0, "stable_for_fermi_levels_eV": [0.0, 6.02], "net_spin_μB": 0, "structure": "One B lies 0.64 Å from a 4-fold site of Si, with 3 N at 1.47 to 1.48 Å. One F lies on a 2-fold site of O, with 1 Si at 1.59 Å. Those two atoms are 2.45 Å apart.", "energy_eV": {"HSE06": 240.207}, "of_which_Kumagai_Oba_correction_eV": 0, "nearest_atoms": ["B 1.19 -0.25 -0.15", "F -1.19 0.25 0.15", "N 1.53 0.99 0.58", "N 1.10 -0.31 -1.62", "N 1.08 -1.53 0.59", "Si -2.72 -0.13 -0.12"]}, {"method": "HSE06", "charge": -1, "stable_for_fermi_levels_eV": null, "net_spin_μB": 1, "structure": "One B lies 0.61 Å from a 4-fold site of Si, with 3 N at 1.47 to 1.49 Å. One F lies between the sites, with 1 Si at 1.68 Å. A 2-fold site of O is empty, 2.23 Å from the B and 1.30 Å from the F. Those two atoms are 2.90 Å apart. Its largest moments, in μB, are 0.54 on Si and 0.12 on F.", "energy_eV": {"HSE06": 246.592}, "of_which_Kumagai_Oba_correction_eV": 0.316}, {"method": "HSE06", "charge": -2, "stable_for_fermi_levels_eV": [6.02, 6.61], "net_spin_μB": 0, "structure": "One Si lies between the sites, with 3 N at 1.82 to 1.87 Å. One F lies 0.39 Å from a 2-fold site of O, with 1 B at 1.39 Å, 3 N at 2.40 to 2.44 Å and 1 Si at 3.06 Å. One B lies on a 4-fold site of Si, with 1 F at 1.39 Å and 3 N at 1.58 to 1.60 Å. A 4-fold site of Si is empty, 1.55 Å from the Si, 1.99 Å from the F and 3.30 Å from the B.", "energy_eV": {"HSE06": 252.242}, "of_which_Kumagai_Oba_correction_eV": 1.146, "nearest_atoms": ["Si -2.47 -0.22 -0.11", "F 1.03 0.27 0.18", "B 2.37 -0.03 -0.03", "N 2.65 -0.17 -1.58", "N 2.65 -1.42 0.68", "N 3.22 1.13 0.66", "N -1.49 -0.16 -1.70", "N -1.89 1.27 0.76", "N -1.51 -1.54 0.73"], "next_state_found": {"method": "HSE06", "higher_by_eV": {"HSE06": 0.57}, "net_spin_μB": 0, "structure": "One Si lies between the sites, with 1 O at 1.64 Å, 2 N at 1.69 to 1.76 Å and 1 Si at 2.23 Å. One B lies 0.67 Å from a 4-fold site of Si, with 3 N at 1.47 to 1.48 Å. One F lies between the sites, with 1 Si at 1.65 Å. A 4-fold site of Si is empty, 1.01 Å from the Si, 4.78 Å from the B and 4.32 Å from the F. A 2-fold site of O is empty, 2.35 Å from the Si, 2.29 Å from the B and 1.18 Å from the F. The two empty sites are 3.34 Å apart."}}, {"method": "HSE06", "charge": -3, "stable_for_fermi_levels_eV": null, "net_spin_μB": 1, "structure": "One F lies between the sites, with 1 Si at 1.69 Å. One B lies 0.90 Å from a 4-fold site of Si, with 2 N at 1.55 to 1.60 Å and 1 Si at 2.07 Å. A 2-fold site of O is empty, 1.56 Å from the F and 1.46 Å from the B. Those two atoms are 2.61 Å apart. Its largest moments, in μB, are 0.52 on B and 0.11 on Si.", "energy_eV": {"HSE06": 259.511}, "of_which_Kumagai_Oba_correction_eV": 2.476}, {"method": "HSE06", "charge": -4, "stable_for_fermi_levels_eV": null, "net_spin_μB": 0, "structure": "One F lies between the sites, with 1 Si at 1.68 Å. One B lies between the sites, with 2 N at 1.60 to 1.65 Å and 2 Si at 2.00 to 2.09 Å. A 4-fold site of Si is empty, 2.52 Å from the F and 1.14 Å from the B. A 2-fold site of O is empty, 1.53 Å from the F and 1.65 Å from the B. The two empty sites are 1.62 Å apart. Those two atoms are 2.75 Å apart.", "energy_eV": {"HSE06": 266.49}, "of_which_Kumagai_Oba_correction_eV": 4.269}], "search": {"charges_tried": [-4, -3, -2, -1, 0, 1, 2], "r2SCAN_relaxations_in_the_small_cell": 310, "r2SCAN_relaxations_in_the_main_cell": 40, "HSE06_relaxations": 20}, "host_crystal": {"lattice": "relaxed in r²SCAN", "primitive_cell_Å": ["0.0000 0.0000 4.8561", "4.4422 2.7507 0.0000", "-4.4422 2.7507 0.0000"], "atoms_Å": ["Si -2.8714 3.5795 4.8557", "Si 2.8714 1.9219 2.4276", "Si 2.8714 3.5795 4.8557", "Si -2.8714 1.9219 2.4276", "O 0.0000 1.1598 0.2482", "O 0.0000 4.3416 2.6763", "N -2.5025 3.4336 3.1812", "N 2.5025 2.0679 0.7531", "N 2.5025 3.4336 3.1812", "N -2.5025 2.0679 0.7531"], "static_permittivity_in_r2SCAN_xx_yy_zz": [5.3, 6.1, 6.4], "supercells": {"small": {"atoms": 80, "nearest_image_Å": 10.4}, "main": {"atoms": 160, "nearest_image_Å": 13.5, "matrix": [[-2, 2, 1], [-2, -2, -1], [0, -2, 1]], "k_point": [0.23, 0.27, -0.25]}, "large": {"atoms": 320, "nearest_image_Å": 17.2}}}, "notes_on_the_results": {"notes_with_values_in_HSE06_unless_they_name_another_method": ["B_Si–F_O(-2) was, in r²SCAN, 0.51 eV lower with its parts further apart, which isn't counted.", "B_Si–F_O(-2) was, in HSE06, 0.32 eV lower with its parts further apart, which isn't counted.", "B_Si–F_O(-2) has more of the host's atoms off their sites than at 0, so its further carriers may be held by the rearranged host as much as by the defect.", "F_O(0) has more of the host's atoms off their sites than at +1, so its further carriers may be held by the rearranged host as much as by the defect.", "As the cell gives it, F_O would also take the charge -2 within 0.3 eV of the conduction band. That isn't counted, as those electrons may be the host's own, and so may those of any level as near to that band."]}, "run_times": ["search of many r²SCAN relaxations, four at a time, in the small cell, 10 runs (80 atoms): 376 to 1,582 s each on 16 vCPUs (AMD EPYC).", "r²SCAN relaxation, in the main cell, 46 runs: 28 to 219 s each on 8 vCPUs (AMD EPYC, Intel Xeon).", "HSE06 band edges, in the primitive cell (10 atoms): 25 s on 32 vCPUs (AMD EPYC).", "r²SCAN band edges, in the primitive cell, 2 runs (10 atoms): 5 to 22 s each on 32 vCPUs (AMD EPYC).", "HSE06 relaxation, in the main cell, 21 runs: 6 to 18 s each on one H100.", "r²SCAN relaxation, in the large cell, 3 runs: 4 to 6 s each on one H100.", "PBE0 relaxation, in the main cell, 4 runs: 5 to 10 s each on one H100.", "PBE0 band edges, in the primitive cell (10 atoms): 18 s on 32 vCPUs (AMD EPYC)."]}